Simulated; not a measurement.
{"series": "A molecule breaks one of a surface atom's bonds (the etchant: F₂; the proton's relay: none; the surface: Ge(100)-(2×1), with one H on each dimer atom; the site: 1; the bond: to *Ge (a back bond); the atom's bonds to the solid: 3)", "what_changes": "the atom's end groups", "about": "These values are gathered from the members' own records, and the series may have further members that aren't given here. A pair of members is compared in the methods that have both. The methods disagree on it if two put it in opposite orders, each by more than any stated margin, and it's otherwise too close to tell if one is within that margin. Signs are counted likewise. A percentage is null where the mean size is within the margin. Agreement between methods doesn't show that they're right.", "quantities": [{"quantity": "the reaction energy, in eV", "methods_and_checks": ["Plane-wave PAW DFT on slabs in VASP 6.6.1, with no zero-point terms. A learned potential proposed the structures, r²SCAN+rVV10 converged them, and any other method is a single point on those. Where 17 saddles from the same search were set against experiments, mostly for small molecules on silicon and metals, r²SCAN+rVV10's energy from the gas was off by 0.38 eV on average (70% of their mean size), and too low in 16. Against seven measured activation energies of eliminations from silanes, halodisilanes and germanes in the gas, r²SCAN+rVV10 with zero-point terms was off by 0.18 eV on average (8%), and missed our mark on the changes between like reactions (0.28 eV off, or about 100% of their mean size). On those molecules ωB97M-V (7%) and CCSD(T) (5%) met our marks. The highest step of one atom's removal didn't predict the measured activation energies of eight whole etches of Si and SiO₂, and missed our mark. Three of those, all by halogens or their atoms, had a stage for which no path to a stable product was found, and the other five were off by 0.8 eV on average (about 80%). These checks, and any counts of repeated searches, are from calculations in our DFT code, another code. The quickest 26 of 28 steps that were searched afresh in both codes had the same sort of outcome, though in one a search found only a part of the path. Their r²SCAN+rVV10 barriers and other energies differed by a mean 0.018 eV (under 2%), and by at most 0.05 eV but for two reaction energies (0.13 and 0.28 eV), whose searches probably found different products. The other 2 weren't compared. RPBE has no dispersion term, so can put a state that dispersion binds, as it does a large adsorbed molecule, far too high. The methods' agreement is therefore also counted without it."], "members": [{"member": "F", "note": "Its own record lists a doubt. A search for the etchant's first reaction there has a record of its own.", "r²SCAN+rVV10": -5.99, "HSE06-D3(BJ)": -5.69, "rev-vdW-DF2": -5.66, "RPBE": -5.1}, {"member": "H", "note": "Its own record lists a doubt. A search for the etchant's first reaction there has a record of its own.", "r²SCAN+rVV10": -5.54, "HSE06-D3(BJ)": -5.3, "rev-vdW-DF2": -5.31, "RPBE": -4.84}], "agreement": {"margin": 0.03, "all methods but RPBE": {"on_each_member's_sign": {"agree": 2, "disagree": 0}, "on_each_pair's_order": {"agree": 1, "disagree": 0}}, "all methods": {"on_each_member's_sign": {"agree": 2, "disagree": 0}, "on_each_pair's_order": {"agree": 1, "disagree": 0}}, "HSE06-D3(BJ) against r²SCAN+rVV10": {"on_each_member's_sign": {"agree": 2, "disagree": 0}, "on_each_pair's_order": {"agree": 1, "disagree": 0}, "mean_difference": 0.27, "mean_absolute_difference_as_percent_of_the_mean_size": 4.7, "mean_absolute_difference_in_changes_between_members_as_percent_of_their_mean_size": 13.3}, "rev-vdW-DF2 against r²SCAN+rVV10": {"on_each_member's_sign": {"agree": 2, "disagree": 0}, "on_each_pair's_order": {"agree": 1, "disagree": 0}, "mean_difference": 0.28, "mean_absolute_difference_as_percent_of_the_mean_size": 4.9, "mean_absolute_difference_in_changes_between_members_as_percent_of_their_mean_size": 22.2}, "RPBE against r²SCAN+rVV10": {"on_each_member's_sign": {"agree": 2, "disagree": 0}, "on_each_pair's_order": {"agree": 1, "disagree": 0}, "mean_difference": 0.795, "mean_absolute_difference_as_percent_of_the_mean_size": 13.8, "mean_absolute_difference_in_changes_between_members_as_percent_of_their_mean_size": 42.2}}}]}